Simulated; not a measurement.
{"formula": "SrIr2SiAs", "space_group": "I4mm", "property": "optical response and colour of a metal", "method": {"name": "r²SCAN", "program": "dft", "known_error": "In our tests on 21 metals, its reflectance near 633 nm missed the measured one by 4 percentage points in the median, but by 19 to 28 in copper, TiN and AuAl₂, and in an earlier test by 38 in VN."}, "notes": ["The spectrum is that of independent particles, without local fields or spin–orbit coupling. The free electrons' damping isn't calculated, but taken as 0.1 eV. The transitions between bands are smeared by 0.1 eV, and their lifetimes, which would smooth peaks and dips, are left out.", "A reflectance is a flat surface's at normal incidence, and the colour is that of its mirror reflection in daylight. They and ε are means over polarisations. The film is free-standing and has that mean ε, and the sunlight is AM1.5G. The sphere is far smaller than the wavelength, and a value for a range is a mean over photon energy. The dip is the lowest clear local minimum from 390 to 750 nm, and its place is only rough.", "The lowest plasmon is taken as the first energy at which ε₁ rises through zero with an ε₂ under 2, or under 5 if that zero is sharp. The strongest peak of energy loss can lie far higher. Over 8 eV ε₁ often grazes zero, so the plasmon can be many eV wide, and another zero could have counted. Its energy hasn't been tested against measurement."], "structure": {"cell": {"a": 4.126, "c": 10.864}, "sites": [["Sr", "2a", 0, 0, 0], ["Ir", "4b", 0, 0.5, 0.2461], ["Si", "2a", 0, 0, 0.6388], ["As", "2a", 0, 0, 0.3761]], "relaxed_in": "r²SCAN", "starting_structure": "a calculated one from the Open Quantum Materials Database"}, "values": {"unscreened_plasma_energy_of_free_electrons_eV": 3.55, "least_unscreened_plasma_energy_over_polarisations_eV": 3.21, "polarisation_of_plasmon_and_onset": "along c", "lowest_plasmon_eV": 15.89, "interband_onset_eV": 0.33, "reflectance_percent": {"450 nm": 39, "550 nm": 44, "633 nm": 50, "650 nm": 51}, "permittivity_at_633_nm": {"ε1": 5.2, "ε2": 17}, "dip_in_reflectance": {"wavelength_nm": 460, "reflectance_percent": 39}, "interband_ε2": {"0.5 eV": 13, "0.75 eV": 31, "1 eV": 23, "1.25 eV": 16, "1.5 eV": 15, "2 eV": 16, "3 eV": 14, "5 eV": 7.5}, "colour_CIELAB": {"L*": 72, "a*": 3, "b*": 6, "C*": 7}, "sunlight_absorbed_by_an_opaque_piece_percent": 51, "daylight_through_a_10_nm_film_percent": 32, "width_of_hyperbolic_range_eV": 0.0, "absorption_of_a_small_sphere_in_water_um2_per_um3": {"400 to 700 nm": 17, "700 to 1350 nm": 5.4}, "mean_interband_ε2_from_800_to_2500_nm": 22}, "ground_state": {"method": "r²SCAN", "program": "dft", "energy_above_hull_meV_per_atom": 53, "magnetic_order": "none"}, "notes_on_the_results": {"notes": ["The free electrons' plasma energy is 3.55 eV (3.2 across c and 4.1 along c). The plasmon is given for light polarised along c, where the crystal conducts best. That polarisation's ε₁ first rises through zero at 0.49 eV, but with an ε₂ of 29 that is too damped to count as a plasmon. The lowest zero that is sharp, or has little loss, is the plasmon at 15.89 eV.", "Up to 8 eV, the mean ε₂ of the transitions between bands has a local peak of 33 at 0.7 eV. For light polarised along c, the ε₂ of the transitions between bands first reaches 1 at 0.33 eV. A clear window, in which it stays under 1 just above the plasmon, is looked for only where the plasmon lies under 5 eV.", "At 633 nm, by axis, ε is 9.7 + 21i across c and −3.8 + 8.1i along c.", "The absorption of a small sphere of it in water has no strong, clear peak between 0.5 and 5 eV, but rises to 52 μm² per μm³ by 5 eV. The sphere's plasmon needs ε₁ near −3.5 and a small ε₂.", "From 0.70 eV to 2.48 eV, ε₁ is negative for one polarisation and positive for another, and that is the widest of several such stretches. But to count as hyperbolic it has to be larger in size than ε₂ in both, and no such range is 0.05 eV wide. Within that stretch it comes nearest at 1.36 eV, where ε is 15 + 14i across c and −16 + 18i along c."]}, "run_times": {"this_property": ["r²SCAN single point with independent-particle optics (5 atoms, 800 k-points, 400-point k-mesh for the optics, 75 bands, k·p interpolation between the k-points): 63 s on 4 vCPUs (AMD EPYC)."]}}